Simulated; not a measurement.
{"formula": "Ti2CuGa2", "space_group": "P4/mbm", "property": "optical response and colour of a metal", "method": {"name": "r²SCAN", "program": "dft", "known_error": "In our tests on 21 metals, its reflectance near 633 nm missed the measured one by 4 percentage points in the median, but by 19 to 28 in copper, TiN and AuAl₂, and in an earlier test by 38 in VN."}, "notes": ["The spectrum is that of independent particles, without local fields or spin–orbit coupling. The free electrons' damping isn't calculated, but taken as 0.1 eV. The transitions between bands are smeared by 0.1 eV, and their lifetimes, which would smooth peaks and dips, are left out.", "A reflectance is a flat surface's at normal incidence, and the colour is that of its mirror reflection in daylight. They and ε are means over polarisations. The film is free-standing and has that mean ε, and the sunlight is AM1.5G. The sphere is far smaller than the wavelength, and a value for a range is a mean over photon energy.", "r²SCAN puts the filled d bands of Cu too high, so any transitions from them begin too low, in a true metal by some tenths of an eV.", "The lowest plasmon is taken as the first energy at which ε₁ rises through zero with an ε₂ under 2, or under 5 if that zero is sharp. The strongest peak of energy loss can lie far higher. Over 8 eV ε₁ often grazes zero, so the plasmon can be many eV wide, and another zero could have counted. Its energy hasn't been tested against measurement."], "values": {"unscreened_plasma_energy_of_free_electrons_eV": 2.49, "least_unscreened_plasma_energy_over_polarisations_eV": 2.07, "polarisation_of_plasmon_and_onset": "along c", "lowest_plasmon_eV": 16.59, "interband_onset_eV": null, "reflectance_percent": {"450 nm": 49, "550 nm": 55, "633 nm": 53, "650 nm": 53}, "permittivity_at_633_nm": {"ε1": 2.5, "ε2": 24}, "interband_ε2": {"0.5 eV": 60, "0.75 eV": 29, "1 eV": 32, "1.25 eV": 27, "1.5 eV": 28, "2 eV": 23, "3 eV": 12, "5 eV": 10}, "colour_CIELAB": {"L*": 78, "a*": -2, "b*": 5, "C*": 5}, "sunlight_absorbed_by_an_opaque_piece_percent": 46, "daylight_through_a_10_nm_film_percent": 22, "width_of_hyperbolic_range_eV": 0.0, "absorption_of_a_small_sphere_in_water_um2_per_um3": {"400 to 700 nm": 15, "700 to 1350 nm": 4.6}, "mean_interband_ε2_from_800_to_2500_nm": 32}, "structure": {"cell": {"a": 6.211, "c": 3.958}, "sites": [["Ti", "4g", 0.1638, 0.6638, 0], ["Cu", "2b", 0, 0, 0.5], ["Ga", "4h", 0.3593, 0.8593, 0.5]], "relaxed_in": "r²SCAN", "starting_structure": "a calculated one from the Alexandria database"}, "ground_state": {"method": "r²SCAN", "program": "dft", "energy_above_hull_meV_per_atom": 66, "magnetic_order": "none"}, "notes_on_the_results": {"notes": ["The free electrons' plasma energy is 2.49 eV (2.1 across c and 3.2 along c). The plasmon is given for light polarised along c, where the crystal conducts best. That polarisation's ε₁ first rises through zero at 0.75 eV, but with an ε₂ of 25 that is too damped to count as a plasmon. The lowest zero that is sharp, or has little loss, is the plasmon at 16.59 eV.", "Up to 8 eV, the mean ε₂ of the transitions between bands has local peaks of 67 at 0.4 eV and 14 at 5.7 eV. For light polarised along c, the ε₂ of the transitions between bands is already over 1 at 0.3 eV, the lowest energy that is looked at, so no onset is given. A clear window, in which it stays under 1 just above the plasmon, is looked for only where the plasmon lies under 5 eV.", "At 633 nm, by axis, ε is 1.5 + 29i across c and 4.6 + 13i along c. Depending on the polarisation, it reflects 59% across c and 42% along c, a contrast of 17 points.", "The absorption of a small sphere of it in water has no strong, clear peak between 0.5 and 5 eV, but rises to 45 μm² per μm³ by 5 eV. The sphere's plasmon needs ε₁ near −3.5 and a small ε₂.", "From 2.06 eV to 3.08 eV, ε₁ is negative for one polarisation and positive for another, and that is the widest of several such stretches. But to count as hyperbolic it has to be larger in size than ε₂ in both, and no such range is 0.05 eV wide. Within that stretch it comes nearest at 2.32 eV, where ε is −6.0 + 20i across c and 5.2 + 14i along c."]}, "run_times": {"this_property": ["r²SCAN single point with independent-particle optics (10 atoms, 384 k-points, 96-point k-mesh for the optics, 139 bands, k·p interpolation between the k-points): 81 s on 4 vCPUs (AMD EPYC)."]}}